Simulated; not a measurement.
{"formula": "FeSe2", "space_group": "Pnnm", "property": "relaxed structure and ground state", "method": {"name": "LDA", "program": "dft", "in_general": "The crystal is relaxed with density functional theory in a plane-wave PAW code, using LDA, the local density approximation, with spin. DFT starts from a learned potential's guess (PET-MAD or PET-OMat) where that lies near the starting structure, and from the starting structure too where the guess goes far. A few collinear magnetic orders are tried wherever a moment survives, and the relaxation keeps the starting symmetry unless such an order lowers it. All this is at 0 K, for perfectly ordered crystals, without zero-point energy, spin–orbit coupling, a Hubbard U or long-range dispersion forces.", "caveats": ["Its PAW files were made for PBE, and in tests two programs' LDA formation energies typically differed by 0.01 eV per atom, and by 0.02 in oxides."]}, "values": {"volume_Å3_per_atom": 15.5, "density_g_per_cm3": 7.63, "formation_energy_eV_per_atom": -0.478, "band_gap_eV": 0.3, "least_direct_gap_eV": 0.89, "magnetic_order": "none"}, "structure": {"cell": {"a": 4.685, "b": 5.644, "c": 3.517}, "sites": [["Fe", "2a", 0, 0, 0], ["Se", "4g", 0.2194, 0.3662, 0]], "relaxed_in": "LDA", "starting_structure": "a measured one from the Crystallography Open Database", "before_relaxation": {"space_group": "Pnnm", "cell": {"a": 4.788, "b": 5.778, "c": 3.582}, "sites": [["Fe", "2a", 0, 0, 0], ["Se", "4g", 0.2148, 0.3692, 0]]}}, "measured": ["Measured at 198 K: a = 4.788 Å, b = 5.778 Å and c = 3.582 Å (Lavina et al., Crystals, 2018; COD 9017436). The relaxed volume is 6.2% smaller. In the measured cell, the relaxed fractional coordinates put every atom within 0.03 Å of its measured place."], "notes_on_the_results": {"notes": ["Relaxed FeSe₂: space group Pnnm, 6 atoms in the primitive cell, 15.50 Å³ per atom, 7.63 g/cm³", "Neighbours: Fe has 6 Se (2 at 2.31 and 4 at 2.32 Å) [FeSe₆ octahedron, angles 82 to 98°]. Se has 3 Fe (1 at 2.31 and 2 at 2.32 Å) and 1 Se at 2.55 Å. The shortest Fe–Fe distance is 3.52 Å.", "Formation energy: −0.478 eV per atom, from hcp Fe (space group P6_3/mmc; LDA puts this form 160 meV per atom lower than bcc Fe) and trigonal Se (space group P3_121).", "Magnetism: no moments. No lower state came from starting with parallel or opposed spins.", "Band gap (LDA): 0.30 eV, indirect, from a point near k = (0.35, 0, 0) to the zone-boundary point k = (0, 0.5, 0.5). The least direct gap is 0.89 eV, at a point near k = (0.46, 0.01, 0.18). Here k is in the reciprocal axes of the conventional cell."]}, "run_times": {"this_calculation": ["LDA single point, 14 runs: from 3 s (6 atoms, 120 k-points, light settings) to 3.0 min (12 atoms, 189 k-points, spin-polarised, light settings) on 4 vCPUs, summing to 8.6 min.", "LDA relaxation (6 atoms, 200 k-points, 5 steps): 26 s on 4 vCPUs (Intel Xeon).", "LDA single point with band energies, 5 runs (6 atoms, 240 k-points): from 4 s (bands at 30 k-points) to 22 s (bands at 248 k-points) on 4 vCPUs, summing to 51 s.", "Together these used 39 vCPU-minutes."]}}